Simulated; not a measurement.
{"formula": "RbLiMnCl4", "space_group": "P2_1/m", "property": "magnetic ground state among collinear orders", "method": {"name": "r²SCAN+U+rVV10 (U = 1.7 eV on Mn)", "program": "dft", "known_error": "On oxides and halides with a U in our tests, it told rightly whether a magnet has a net moment or is an antiferromagnet in 158 of 184, missed measured ordered moments by 0.3 μB on average, and gave an order to 10 of 11 that really have none. Its competing phases and elements may have used any of our builds. Put on one zero, their energies agreed within 0.13 meV per atom in nine of ten, but about one magnetic run in fifty ended in another state."}, "notes": ["The moments are spins alone, and a site's is that within a sphere whose radius is about 0.4 of its atom's shortest bond.", "In our tests on five chlorides and bromides, the gap in r²SCAN with a U was up to 1.5 eV too narrow."], "caution": "Some of these results are doubtful; see the notes after them.", "values": {"magnetic_order": "antiferromagnetic", "kind_of_order_is_decided_in_this_method": true, "net_moment_μB_per_formula_unit": 0.0, "site_moments_μB": {"Mn": [4.42, -4.42]}, "list_of_orders": [{"order": "the ground state's order (spins opposed in all of the Mn–Mn pairs at 4.14 Å, all at 5.33 Å, none at 6.24 Å and all at 7.96 Å)", "energy_meV_per_magnetic_atom": -2.7}, {"order": "spins opposed in all of the Mn–Mn pairs at 4.14 Å, all at 5.33 Å, none at 6.24 Å and none at 7.96 Å", "energy_meV_per_magnetic_atom": -2.6}, {"order": "spins opposed in half of the Mn–Mn pairs at 4.14 Å, half at 5.33 Å, all at 6.24 Å and half at 7.96 Å", "energy_meV_per_magnetic_atom": -1.8}, {"order": "spins opposed in half of the Mn–Mn pairs at 4.14 Å, half at 5.33 Å, none at 6.24 Å and half at 7.96 Å", "energy_meV_per_magnetic_atom": -1.8}, {"order": "parallel spins", "energy_meV_per_magnetic_atom": 0}]}, "structure": {"cell": {"a": 6.242, "b": 6.744, "c": 8.171, "beta": 98.8}, "sites": [["Rb", "2e", 0.2093, 0.25, 0.0623], ["Li", "2e", 0.3569, 0.25, 0.6728], ["Mn", "2e", 0.8336, 0.25, 0.5575], ["Cl", "2e", 0.4627, 0.25, 0.4225], ["Cl", "2e", 0.6767, 0.25, 0.8508], ["Cl", "4f", 0.0981, -0.0009, 0.6975]], "relaxed_in": "r²SCAN+U+rVV10 (U = 1.7 eV on Mn)", "starting_structure": "a calculated one from the Alexandria database"}, "ground_state": {"method": "r²SCAN+U+rVV10", "program": "dft", "energy_above_hull_meV_per_atom": 82}, "notes_on_the_results": {"notes": ["By their coarse meshes of k-points, the list's energies can be several meV off.", "The crystal's relaxation moved far from the starting structure.", "Spins are opposed in all of the Mn–Mn pairs at 4.14 Å and in all at 5.33 Å. The spins form alternating (010) layers, 3.4 Å apart.", "This is the lowest state found from 15 collinear starts. The list's distances and energies, per Mn, are from rougher runs with fewer k-points, on the structure relaxed from parallel spins. With the full k-points, and relaxed only where that promised a gain, this state lies 2.7 meV per Mn below parallel spins. Relaxing this order promised next to no gain, so its structure is the one to which the parallel start relaxed. The list leaves out further states, from −1.6 up."]}}